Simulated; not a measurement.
{"formula": "MgSn2O2(PO4)2", "space_group": "Fdd2", "property": "refractive index and optical absorption", "method": {"name": "r²SCAN by independent particles, moved to HSE06's gap, without excitons, local fields, phonons or spin–orbit coupling", "program": "dft", "known_error": "In our tests on 54 crystals with direct gaps over 1.2 eV, it missed the refractive index measured below the gap by 3% on average, while Abbe numbers were about a quarter too high, and absorption near the edge was often only half the measured."}, "notes": ["The remaining notes are on the crystal's structure and ground state.", "The gap in r²SCAN is typically 20 to 30% too narrow, by our tests."], "structure": {"cell": {"a": 12.255, "b": 16.591, "c": 7.275}, "sites": [["Mg", "8a", 0, 0, 0], ["Sn", "16b", 0.1093, 0.1111, 0.3636], ["P", "16b", -0.0001, 0.2936, 0.2292], ["O", "16b", 0.0032, 0.1537, 0.5567], ["O", "16b", 0.013, 0.422, 0.7088], ["O", "16b", 0.0212, 0.348, 0.3959], ["O", "16b", 0.0955, 0.2321, 0.2148], ["O", "16b", 0.1062, 0.2559, 0.7471]], "relaxed_in": "r²SCAN", "starting_structure": "a calculated one from the Alexandria database"}, "values": {"refractive_index_at_long_wavelengths": 1.7, "electronic_permittivity": 2.89, "refractive_index_at_589_nm": 1.72, "refractive_index_at_589_nm_by_polarisation": {"along a": 1.73, "along b": 1.72, "along c": 1.71}, "birefringence_at_long_wavelengths": 0.021, "birefringence_at_589_nm": 0.022, "abbe_number": 53, "onset_of_direct_absorption_at_1_per_μm_eV": 5.05, "onset_above_band_gap_eV": 0.27, "onset_of_direct_absorption_at_10_per_μm_eV": 6.37, "direct_absorption_at_589_nm_per_μm": 0, "efficiency_of_an_ideal_solar_cell_0.5_μm_thick_by_direct_absorption_percent": 0.0}, "ground_state": {"method": "r²SCAN", "program": "dft", "energy_above_hull_meV_per_atom": 93, "magnetic_order": "none"}, "notes_on_the_results": {"notes": ["Every transition is moved up by 1.15 eV, which makes the least direct gap 4.78 eV, as in HSE06. That is also its band gap.", "The transition across r²SCAN's least direct gap, at Γ, is weak: its Kane energy 2|p|²/m is 0.50 eV, as a mean over polarisations (0.00 along a, 1.5 along b and 0.00 along c). The first transition at that point whose mean Kane energy is 1 eV or more lies 1.40 eV higher.", "Some polarisation reaches 1 per μm at 4.82 eV, and at 5.80 eV all of them do, a spread of 0.98 eV. By axis, it is first reached at 5.80 eV along a, 4.82 eV along b and 5.33 eV along c.", "Up to 12 eV, the mean ε₂, smoothed by 0.1 eV, has peaks of 1.6 at 7.2 eV and 3.1 at 11.4 eV.", "The onsets share the error of HSE06's gap. In our tests on crystals other than halides to which it gave 4 to 6 eV, HSE06 missed 14 measured band gaps by 0.4 eV on average, nearly always too narrow, and 28 edges of absorption by as much, either way."]}, "run_times": {"this_property": ["HSE06 single point with band energies (30 atoms, 3×3×3 k-mesh, bands at 4 k-points): 62 s on 16 vCPUs (AMD EPYC).", "r²SCAN single point with independent-particle optics (30 atoms, 48 k-points, 24-point k-mesh for the optics, 191 bands, k·p interpolation between the k-points): 97 s on 4 vCPUs (AMD EPYC).", "r²SCAN single point with independent-particle optics (30 atoms, 48 k-points, 1 k-point for the optics, 50 empty bands): 47 s on 4 vCPUs (AMD EPYC).", "Together these used 26 vCPU-minutes."]}}